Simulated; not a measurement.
{"formula": "KFeF4", "space_group": "Cmcm", "property": "refractive index and optical absorption", "method": {"name": "r²SCAN+U by independent particles, moved to HSE06's gap, without excitons, local fields, phonons or spin–orbit coupling", "program": "dft", "known_error": "We have no test on magnets, and in our tests on 54 other crystals with direct gaps over 1.2 eV, it missed the refractive index measured below the gap by 3% on average."}, "notes": ["In a magnet one shift for all transitions is crude, and those within an ion's own shell, which colour many such crystals, are missing.", "The onsets share the error of HSE06's gap. In our tests on 44 magnetic insulators of 3d metals, HSE06 missed the measured gap, mostly an edge of absorption, by 0.7 eV on average, and was usually too wide.", "The remaining notes are on the crystal's structure and ground state.", "In our tests on five chlorides and bromides, the gap in r²SCAN with a U was up to 1.5 eV too narrow. We have tested no fluoride, whose gap may be several eV too narrow.", "r²SCAN+U can choose the wrong magnetic order, or give one to a crystal that really has none."], "caution": "Some of these results are doubtful; see the notes after them.", "values": {"refractive_index_at_long_wavelengths": 1.48, "electronic_permittivity": 2.2, "refractive_index_at_589_nm": 1.5, "refractive_index_at_589_nm_by_polarisation": {"along a": 1.49, "along b": 1.52, "along c": 1.49}, "birefringence_at_long_wavelengths": 0.03, "birefringence_at_589_nm": 0.032, "abbe_number": 40, "onset_of_direct_absorption_at_1_per_μm_eV": 5.14, "onset_above_band_gap_eV": 0.21, "onset_of_direct_absorption_at_10_per_μm_eV": 5.8, "direct_absorption_at_589_nm_per_μm": 0, "efficiency_of_an_ideal_solar_cell_0.5_μm_thick_by_direct_absorption_percent": 0.0}, "structure": {"cell": {"a": 3.942, "b": 12.135, "c": 7.661}, "sites": [["K", "4c", 0, 0.2712, 0.25], ["Fe", "4a", 0, 0, 0], ["F", "4b", 0, 0.5, 0], ["F", "4c", 0, 0.0379, 0.25], ["F", "8f", 0, 0.1518, 0.5508]], "relaxed_in": "r²SCAN+U (U = 2.5 eV on Fe)", "starting_structure": "a calculated one from the Materials Project"}, "ground_state": {"method": "r²SCAN+U", "program": "dft", "energy_above_hull_meV_per_atom": 0, "magnetic_order": "antiferromagnetic"}, "notes_on_the_results": {"notes": ["Every transition is moved up by 1.31 eV, which makes the least direct gap 4.94 eV, as in HSE06. That is also its band gap, to within 0.02 eV.", "The transition across r²SCAN+U's least direct gap is forbidden or nearly so: its Kane energy 2|p|²/m is under 0.01 eV. The first transition at that point whose mean Kane energy is 1 eV or more lies 0.84 eV higher.", "Some polarisation reaches 1 per μm at 5.12 eV, but from 5.36 to 5.74 eV none does, and only at 5.89 eV do they all. By axis, it is first reached at 5.74 eV along a, 5.12 eV along b and 5.14 eV along c. In between, the strongest absorption falls back to 0.00 per μm, at 5.60 eV.", "Up to 12 eV, the mean ε₂, smoothed, has 6 peaks, of which the lowest in energy and the most prominent are 0.13 at 5.2 eV, 2.2 at 6.5 eV, 1.5 at 8.0 eV and 0.68 at 9.0 eV.", "A weaker band lies below the main absorption, and the onset at 1 per μm may be either's."]}, "run_times": {"this_property": ["HSE06 single point with band energies (24 atoms, 20 k-points, bands at 6 k-points, spin-polarised): 43 s on 16 vCPUs (Intel Xeon).", "r²SCAN+U single point with independent-particle optics, 2 runs (24 atoms, 120 k-points, spin-polarised): 50 s (1 k-point for the optics, 63 empty bands) and 18 min (97 empty bands) on 16 vCPUs (AMD EPYC).", "Together these used 5.2 vCPU-hours."]}}